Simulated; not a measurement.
{"formula": "ScCoRh2Ga4", "space_group": "R-3m", "property": "relaxed structure and formation energy", "method": {"name": "r²SCAN", "program": "dft", "known_error": "On magnetic metals in our tests, it missed measured formation enthalpies by 0.08 eV per atom and volumes by 2% on average. Its competing phases and elements may have used any of our builds. Put on one zero, their energies agreed within 0.13 meV per atom in nine of ten, but about one magnetic run in fifty ended in another state."}, "notes": ["A learned potential took the relaxation's first steps, and DFT finished it. No distortion of lower symmetry was looked for, except any that an order of spins or orbitals brings, so the crystal may be unstable against one.", "The hull is built from a list of measured and predicted phases of these elements, in the same method. Most of those were relaxed by a learned potential and then loosely by DFT, which in a few left the potential's cell as it was.", "In our tests the cohesive energies of 22 transition metals missed by 0.4 eV per atom on average, and a compound carries its elements' errors in proportion.", "The states at the Fermi level are averaged over about 0.1 eV.", "A label such as Ga1 counts that element's sites, in the structure's order.", "The formation energy is relative to hcp Sc (ferromagnetic in r²SCAN, unlike the real metal; the moments lower that metal by about 40 meV per Sc atom), ferromagnetic fcc Co (lower in r²SCAN than its usual form), fcc Rh and α-Ga.", "Our list of phases has no other structure of this formula, so none was compared.", "r²SCAN puts the magnetic metals Cr, Fe and Co too low in energy beside many of their compounds, so one that has been made can seem unstable, most of all where that element is among its competing phases. In our tests, the formation energies of CoSb, Co₂P, Zr₂Co, HfCo₂, FeGe, FeSi and Cr₃Si lay about 0.1 to 0.2 eV per atom above measured ones, but those of Pt's alloys with Cr or Fe (CrPt₃, FePt, FePt₃ and Fe₃Pt) lay about as far below.", "A non-collinear magnetic order, of which none was calculated, may be lower.", "r²SCAN can give a metal moments that are too large, or that the real one lacks, and can choose the wrong order."], "caution": "Some of these results are doubtful; see the notes after them.", "structure": {"cell": {"a": 4.135, "c": 24.142}, "sites": [["Sc", "3a", 0, 0, 0], ["Co", "3b", 0, 0, 0.5], ["Rh", "6c", 0, 0, 0.2396], ["Ga", "6c", 0, 0, 0.1326], ["Ga", "6c", 0, 0, 0.3956]], "relaxed_in": "r²SCAN", "before_relaxation": {"source": "a calculated one from the Alexandria database", "space_group": "R-3m", "cell": {"a": 4.174, "c": 24.109}, "sites": [["Sc", "3a", 0, 0, 0], ["Co", "3b", 0, 0, 0.5], ["Rh", "6c", 0, 0, 0.2396], ["Ga", "6c", 0, 0, 0.1322], ["Ga", "6c", 0, 0, 0.3939]]}}, "values": {"formation_energy_eV_per_atom": -0.562, "energy_above_hull_meV_per_atom": 100, "cohesive_energy_eV_per_atom": 4.44, "band_gap_eV": 0.0, "states_at_fermi_level_per_eV_per_atom": 0.39, "unenhanced_sommerfeld_coefficient_mJ_per_K2_per_mol_of_atoms": 0.93, "density_g_per_cm3": 8.2, "volume_Å3_per_atom": 14.9, "magnetic_order": "antiferromagnetic", "kind_of_order_is_decided_in_this_method": true, "net_moment_μB_per_formula_unit": 0.0, "dimensions_of_bonding": 3, "is_polar": false, "nearest_neighbours_Å": {"Rh–Ga": 2.51, "Co–Ga": 2.52, "Sc–Ga": 2.82}, "neighbours": {"Sc": "8 Ga (6 at 2.82 and 2 at 3.20 Å) and 6 Rh at 3.29 Å", "Co": "8 Ga at 2.52 Å and 6 Rh at 2.97 Å", "Rh": "7 Ga (3 at 2.51, 3 at 2.57 and 1 at 2.58 Å), 3 Co at 2.97 Å and 3 Sc at 3.29 Å", "Ga1": "3 Co at 2.52 Å, 4 Rh (3 at 2.57 and 1 at 2.58 Å), 6 Ga (3 at 2.90 and 3 at 2.93 Å) and 1 Sc at 3.20 Å", "Ga2": "3 Rh at 2.51 Å, 1 Co at 2.52 Å, 3 Sc at 2.82 Å and 3 Ga at 2.93 Å"}, "lowest_mixture_of_other_formulas": [{"formula": "Sc2Rh3Ga9", "space_group": "C2/c", "share_of_atoms": 0.401, "formation_energy_eV_per_atom": -0.7, "structure_is_from": "Alexandria"}, {"formula": "ScRh4Ga3", "space_group": "R-3m", "share_of_atoms": 0.281, "formation_energy_eV_per_atom": -0.897, "structure_is_by_analogy": true}, {"formula": "ScCo6Ga6", "space_group": "Immm", "share_of_atoms": 0.271, "formation_energy_eV_per_atom": -0.296, "structure_is_by_analogy": true}, {"formula": "ScRh2Ga", "space_group": "Fm-3m", "share_of_atoms": 0.047, "formation_energy_eV_per_atom": -1.038, "structure_is_from": "the Materials Project"}], "energy_above_that_mixture_meV_per_atom": 100}, "notes_on_the_results": {"notes": ["In its magnetic order, a distortion strains the crystal by up to 0.2%, which is averaged out in the structure that is given."]}, "run_times": {"relaxation_and_ground_state": ["The learned potential PET-OMat, first guess at the structure, which DFT may not use (8 atoms): 10 s on 4 vCPUs (AMD EPYC).", "r²SCAN single point, 12 runs: from 4 s (8 atoms, 338 k-points, light settings) to 37 s (8 atoms, 722 k-points, spin-polarised) on 4 vCPUs (AMD EPYC), summing to 3.4 min.", "r²SCAN single point, 4 runs (16 atoms, spin-polarised): from 17 s to 28 s (both of those: 196 k-points, light settings) on 16 vCPUs (AMD EPYC), summing to 90 s.", "r²SCAN relaxation, 8 runs: from 12 s (8 atoms, 722 k-points, 5 steps) to 41 s (16 atoms, 360 k-points, spin-polarised, 4 steps) on 16 vCPUs (AMD EPYC), summing to 3.4 min.", "r²SCAN single point with band energies (16 atoms, 360 k-points, bands at 265 k-points, spin-polarised): 55 s on 16 vCPUs (AMD EPYC).", "Together these used 1.8 vCPU-hours."]}}